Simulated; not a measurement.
{"title": "Ru dissolved in W₂C", "series": ["Guests in W₂C, between the sites", "Guests in W₂C, on the C site", "Guests in W₂C, on the W site", "Ru in conducting carbides, between the sites", "Ru in conducting carbides, on a metal's site", "Ru in conducting carbides, on a non-metal's site"], "method": "Plane-wave PAW DFT in our DFT code, in a neutral periodic cell of the ideal crystal, of fixed size, at 0 K, with no zero-point energy or spin–orbit coupling. The learned potential PET-OMat-S 1.0 proposed starting structures, and gives none of the values. r²SCAN relaxed them with quicker settings: a 2×2×2 k-mesh, a smearing of 0.2 eV, coarser grids, larger cores for a host's late metals, and plane waves that fade out around 390 eV. r²SCAN's energies are single points at those structures, on a 6×6×6 mesh (interpolated from a coarser one) with that cutoff at 450 eV and a search for lower electronic and magnetic states, and are extrapolated from a smearing of 0.1 eV to none. PBEsol, RPBE and optB86b-vdW gave single points on the coarse mesh, with spin only where r²SCAN has moments and with those structures stretched to each one's own lattice, and take r²SCAN's correction for the mesh.", "definitions": "A solution energy is that of putting one guest atom in the crystal, and is positive where that costs energy. The guest comes from hexagonal close-packed Ru. A removed host atom goes to a reservoir at either of two limits. Each is where the host meets that pure element (body-centred cubic W; diamond) or, if that comes first, where the other element's vacancies cost nothing. Each method has its own limits, which are named as in r²SCAN. These are outer bounds, which ignore antisites, the host's other compounds and any that the guest would form. A relaxation volume is by how much the defect would swell the crystal at a fixed shape (which the bulk modulus also assumes), from the cell's pressure. The strain energy is roughly what that swelling would take off the solution energy, and hasn't been taken off. A route's highest saddle includes the making of any vacancy, and so is its activation energy in equilibrium, along its easiest direction. Routes and sites that aren't listed aren't compared, and may be lower.", "known_errors": "These solution energies haven't been checked against measurements. Interstitials' barriers in compounds haven't been checked against measurements. In compounds, activation energies were on average 51% off the measured ones, and 9 of 10 were too high. That misses our mark for the values. In tests, a final mesh 1.6 times as dense moved 9 solution energies by 0.03 eV on average (0.9% of their size, and 0.06 eV at most). Cells of twice the size moved 15 solution energies by 0.05 eV on average (1.4% of their size, and 0.19 eV at most). VASP in our DFT code's place moved 9 solution energies by 0.01 eV on average (0.3% of their size, and 0.03 eV at most).", "host": {"name": "W₂C", "structure": "ε-Fe₂N type, a hexagonal metal with half its octahedral holes filled", "space_group": "P-31m (162)", "r²SCAN lattice constants, Å": [5.226, 5.226, 4.745], "r²SCAN bulk modulus, GPa": 352, "supercell": "108 sites, at least 11.48 Å from their images", "formation energy, eV per atom": {"r²SCAN": -0.03, "PBEsol": -0.08, "RPBE": -0.05, "optB86b-vdW": -0.07}, "r²SCAN mean Bader charges, e": {"W": 0.89, "C": -1.78}, "r²SCAN chemical potentials, in eV from the pure elements'": {"W-rich": {"W": 0.0, "C": -0.08}, "C-rich": {"W": -0.04, "C": 0.0}}}, "sites": {"on the W site": {"solution energy, eV": {"against pure W": {"r²SCAN": 0.56, "PBEsol": 0.68, "RPBE": 0.57, "optB86b-vdW": 0.65}, "W-rich": {"r²SCAN": 0.56, "PBEsol": 0.66, "RPBE": 0.54, "optB86b-vdW": 0.63}, "C-rich": {"r²SCAN": 0.52, "PBEsol": 0.55, "RPBE": 0.49, "optB86b-vdW": 0.55}}, "agreement": "r²SCAN, PBEsol, RPBE and optB86b-vdW put its value against pure W from 0.56 to 0.68 eV, a spread of 21% of r²SCAN's value.", "in r²SCAN": {"guest's nearest atoms' distances, Å": {"C": [2.04, 2.11, 2.12]}, "guest's Bader charge, e": 0.07, "guest's Bader volume, Å³": 14.8, "guest's moment, μB": 0.0, "relaxation volume, Å³": -0.9, "those distances in the perfect crystal, Å": {"C": [2.1, 2.12, 2.12]}, "guest's distance from the site, Å": 0.09, "largest move of a host atom, Å": 0.08, "strain energy of the fixed cell, eV": 0.0, "atoms around the guest (x y z from it, Å)": "C -0.82 -1.42 1.22; C -0.84 1.57 -1.15; C 1.78 0.06 -1.15; W -2.55 -1.43 0.05; W 0.04 -2.92 0.05; W -1.68 0.06 2.39; W 0.89 -1.43 2.39; W 0.96 -1.44 -2.39; W -1.73 0.12 -2.39; W 0.93 1.61 -2.32; W -2.55 1.58 0.05; W 2.64 -1.41 0.04; W 0.02 3.09 0.03; W 2.67 1.56 0.03; W 0.95 1.64 2.44"}}, "on the C site": {"solution energy, eV": {"against pure C": {"r²SCAN": 4.44, "PBEsol": 4.79, "RPBE": 4.43, "optB86b-vdW": 4.52}, "W-rich": {"r²SCAN": 4.36, "PBEsol": 4.58, "RPBE": 4.32, "optB86b-vdW": 4.36}, "C-rich": {"r²SCAN": 4.44, "PBEsol": 4.79, "RPBE": 4.43, "optB86b-vdW": 4.52}}, "agreement": "r²SCAN, PBEsol, RPBE and optB86b-vdW put its value against pure C from 4.43 to 4.79 eV, a spread of 8% of r²SCAN's value.", "in r²SCAN": {"guest's nearest atoms' distances, Å": {"W": [2.3, 2.3, 2.3, 2.83, 2.83, 2.83]}, "guest's Bader charge, e": -0.87, "guest's Bader volume, Å³": 15.9, "guest's moment, μB": 0.0, "relaxation volume, Å³": 13.4, "those distances in the perfect crystal, Å": {"W": [2.1, 2.1, 2.1, 2.1, 2.1, 2.1]}, "guest's distance from the site, Å": 1.15, "largest move of a host atom, Å": 0.59, "strain energy of the fixed cell, eV": 0.15, "atoms around the guest (x y z from it, Å)": "W -2.30 0.00 0.13; W 1.15 1.99 0.13; W 1.15 -1.99 0.13; W -0.81 -1.40 2.33; W 1.62 0.00 2.33; W -0.81 1.40 2.33; W -0.89 -1.55 -2.43; W 1.79 0.00 -2.43; W -0.89 1.55 -2.43; C -2.65 -1.53 -1.23; C 0.00 -3.06 -1.23; C -2.65 1.53 -1.23; C 2.65 -1.53 -1.23; C 0.00 3.06 -1.23; C 2.65 1.54 -1.23; W -1.71 -2.96 0.00; W -1.71 2.97 0.00; W 3.43 0.00 0.00", "each Wyckoff site's energy over the lowest, with the quicker settings, eV": [["1a", 0.0], ["2d", 0.74]]}}, "added, as an interstitial": {"solution energy, eV": {"r²SCAN": 5.04, "PBEsol": 5.04, "RPBE": 5.0, "optB86b-vdW": 4.83}, "agreement": "r²SCAN, PBEsol, RPBE and optB86b-vdW put it from 4.83 to 5.04 eV, a spread of 4% of r²SCAN's value.", "in r²SCAN": {"form": "The guest lies off the sites, 2.11 Å from the nearest.", "guest's nearest atoms' distances, Å": {"C": [2.15, 2.15], "W": [2.47, 2.47, 2.47, 2.47, 2.47, 2.47]}, "guest's Bader charge, e": -0.39, "guest's Bader volume, Å³": 13.5, "guest's moment, μB": 0.0, "relaxation volume, Å³": 13.9, "atoms around the guest (x y z from it, Å)": "C 0.00 0.00 2.15; C 0.00 0.00 -2.15; W -1.03 -1.78 -1.37; W 1.03 -1.78 1.37; W 2.05 0.00 -1.37; W -2.05 0.00 1.37; W -1.03 1.78 -1.37; W 1.03 1.78 1.37; C 0.00 -3.03 0.00; C -2.63 -1.52 0.00; C 2.63 -1.52 0.00; C -2.63 1.52 0.00; C 2.63 1.52 0.00; C 0.00 3.04 0.00", "strain energy of the fixed cell, eV": 0.16}}}, "compared": {"W-rich": {"lowest of these sites": {"r²SCAN": "W site", "PBEsol": "W site", "RPBE": "W site", "optB86b-vdW": "W site"}, "each route's highest saddle over the guest on its lowest site, eV": {"as an interstitial": {"r²SCAN": 5.25, "PBEsol": 5.18, "RPBE": 5.2, "optB86b-vdW": 4.99}, "by W vacancies": {"r²SCAN": 4.02, "PBEsol": 4.47, "RPBE": 3.94, "optB86b-vdW": 4.22}}, "lowest of these routes": {"r²SCAN": "by W vacancies", "PBEsol": "by W vacancies", "RPBE": "by W vacancies", "optB86b-vdW": "by W vacancies"}}, "C-rich": {"lowest of these sites": {"r²SCAN": "W site", "PBEsol": "W site", "RPBE": "W site", "optB86b-vdW": "W site"}, "each route's highest saddle over the guest on its lowest site, eV": {"as an interstitial": {"r²SCAN": 5.29, "PBEsol": 5.28, "RPBE": 5.26, "optB86b-vdW": 5.07}, "by W vacancies": {"r²SCAN": 3.98, "PBEsol": 4.36, "RPBE": 3.89, "optB86b-vdW": 4.14}}, "lowest of these routes": {"r²SCAN": "by W vacancies", "PBEsol": "by W vacancies", "RPBE": "by W vacancies", "optB86b-vdW": "by W vacancies"}}}, "run_times": ["r²SCAN relaxation of the perfect supercell, in our DFT code (108 atoms): 67 s on 16 vCPUs (AMD EPYC).", "r²SCAN single points at the full cutoff, on the fine mesh with a search for lower electronic states, and on the coarse mesh, in our DFT code, 7 runs (108 to 109 atoms): 324 to 718 s each on 32 vCPUs (AMD EPYC, Intel Xeon).", "single points in PBEsol, RPBE, optB86b-vdW, in our DFT code, 4 runs (108 to 109 atoms): 104 to 704 s each on 8 vCPUs (AMD EPYC).", "relaxations of a reference crystal or molecule in each functional, in our DFT code, 8 runs (1 to 9 atoms): 5 to 50 s each on 8 vCPUs (AMD EPYC).", "a search for single sites' forms with the learned potential PET-OMat-S 1.0, which only proposes structures, 2 runs (108 atoms): 58 to 247 s each on 4 vCPUs (AMD EPYC).", "r²SCAN relaxations of one site, in our DFT code, 2 runs (108 atoms): 267 to 704 s each on 8 vCPUs (AMD EPYC).", "a search for forms and paths with the learned potential PET-OMat-S 1.0, which only proposes structures (109 atoms): 1,772 s on 8 vCPUs (AMD EPYC).", "a stretch of the search for the lowest path, which is many r²SCAN relaxations and elastic bands, in our DFT code, 3 runs (109 atoms): 617 to 2,935 s each on 16 vCPUs (AMD EPYC, Intel Xeon).", "single points in HSE06, in our DFT code (109 atoms): 46 s on one H200."]}